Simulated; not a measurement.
{"formula": "Hf2V3Ge", "space_group": "P6_3/mmc", "property": "relaxed structure and formation energy", "method": {"name": "r²SCAN", "program": "dft", "known_error": "On magnetic metals in our tests, it missed measured formation enthalpies by 0.08 eV per atom and volumes by 2% on average. Its competing phases and elements may have used any of our builds. Put on one zero, their energies agreed within 0.13 meV per atom in nine of ten, but about one magnetic run in fifty ended in another state."}, "notes": ["A learned potential took the relaxation's first steps, and DFT finished it. No distortion of lower symmetry was looked for, except any that an order of spins or orbitals brings, so the crystal may be unstable against one.", "The values with spin–orbit coupling rest on a further run, with no atom moved and the spins started along c. All the others leave it out.", "The hull is built from a list of measured and predicted phases of these elements, in the same method. Most of those were relaxed by a learned potential and then loosely by DFT, which in a few left the potential's cell as it was.", "In our tests the cohesive energies of 22 transition metals missed by 0.4 eV per atom on average, and a compound carries its elements' errors in proportion.", "The states at the Fermi level are averaged over about 0.1 eV.", "The formation energy is relative to hcp Hf, bcc V and diamond Ge.", "Our list of phases has no other structure of this formula, so none was compared.", "The relaxed crystal is itself among the listed phases, one from the Materials Project.", "r²SCAN can give a metal moments that are too large, or that the real one lacks, and can choose the wrong order."], "caution": "Some of these results are doubtful; see the notes after them.", "values": {"formation_energy_eV_per_atom": -0.318, "energy_above_hull_meV_per_atom": 41, "cohesive_energy_eV_per_atom": 5.42, "band_gap_eV": 0.0, "states_at_fermi_level_per_eV_per_atom": 0.48, "unenhanced_sommerfeld_coefficient_mJ_per_K2_per_mol_of_atoms": 1.14, "density_g_per_cm3": 9.61, "volume_Å3_per_atom": 16.77, "magnetic_order": "ferrimagnetic", "kind_of_order_is_decided_in_this_method": true, "net_moment_μB_per_formula_unit": 1.02, "formation_energy_with_spin_orbit_eV_per_atom": -0.32, "band_gap_with_spin_orbit_eV": 0.0, "states_at_fermi_level_with_spin_orbit_per_eV_per_atom": 0.5, "dimensions_of_bonding": 3, "is_polar": false, "nearest_neighbours_Å": {"V–V": 2.46, "V–Ge": 2.65, "Hf–V": 2.97}, "neighbours": {"Hf": "9 V (3 at 2.97 and 6 at 3.08 Å), 3 Ge at 3.07 Å and 4 Hf (3 at 3.18 and 1 at 3.25 Å)", "V": "4 V (2 at 2.46 and 2 at 2.78 Å), 2 Ge at 2.65 Å and 6 Hf (2 at 2.97 and 4 at 3.08 Å) [icosahedron]", "Ge": "6 V at 2.65 Å and 6 Hf at 3.07 Å [icosahedron]"}, "lowest_mixture_of_other_formulas": [{"formula": "Hf2Ge", "space_group": "I4/mcm", "share_of_atoms": 0.5, "formation_energy_eV_per_atom": -0.718, "structure_is_from": "the Materials Project"}, {"formula": "V", "share_of_atoms": 0.5}], "energy_above_that_mixture_meV_per_atom": 41}, "structure": {"cell": {"a": 5.242, "c": 8.459}, "sites": [["Hf", "4f", "1/3", "2/3", 0.058], ["V", "6h", 0.8234, 0.6468, 0.25], ["Ge", "2a", 0, 0, 0]], "relaxed_in": "r²SCAN", "before_relaxation": {"source": "a calculated one from the Materials Project", "space_group": "P6_3/mmc", "cell": {"a": 5.155, "c": 8.57}, "sites": [["Hf", "4f", "1/3", "2/3", 0.061], ["V", "6h", 0.8221, 0.6442, 0.25], ["Ge", "2a", 0, 0, 0]]}}, "notes_on_the_results": {"notes": ["In its magnetic order, a distortion strains the crystal by up to 0.4% and shifts atoms by up to 0.03 Å, which is averaged out in the structure that is given."]}, "run_times": {"relaxation_and_ground_state": ["The learned potential PET-OMat, first guess at the structure, which DFT may not use (12 atoms): 17 s on 4 vCPUs (AMD EPYC).", "r²SCAN single point, 21 runs: from 10 s (12 atoms, 75 k-points, spin-polarised) to 3.7 min (12 atoms, 500 k-points, spin-polarised) on 4 vCPUs, summing to 30 min.", "r²SCAN single point, 4 runs (12 atoms, spin-polarised): from 10 s (320 k-points, light settings) to 78 s (500 k-points) on 16 vCPUs, summing to 2.4 min.", "r²SCAN relaxation, 5 runs (12 atoms, 245 k-points, spin-polarised): from 67 s (5 steps) to 4.0 min (7 steps) on 4 vCPUs (Intel Xeon), summing to 10 min.", "r²SCAN relaxation, 2 runs (12 atoms, 245 k-points, spin-polarised, 7 steps): 5 to 7 s each on one H100 GPU.", "r²SCAN relaxation (12 atoms, 245 k-points, spin-polarised, 8 steps): 30 s on 16 vCPUs (AMD EPYC).", "r²SCAN single point, 6 runs (spin-polarised): from 2.1 min (12 atoms, 75 k-points) to 9.1 min (24 atoms, 160 k-points, light settings) on 4 vCPUs, summing to 31 min.", "r²SCAN single point (24 atoms, 160 k-points, spin-polarised, light settings): 2.3 min on one H100 GPU.", "r²SCAN single point, with its SCF unconverged (24 atoms, 160 k-points, spin-polarised, light settings): 16 min on 4 vCPUs (Intel Xeon 6975P-C).", "r²SCAN single point with band energies (12 atoms, 500 k-points, bands at 193 k-points, spin-polarised): 7.2 min on 4 vCPUs (Intel Xeon Platinum 8488C).", "r²SCAN single point with density of states (12 atoms, 108 k-points, 864-point k-mesh for the density of states, spin-polarised): 38 s on 16 vCPUs (AMD EPYC).", "r²SCAN+SOC single point with density of states (12 atoms, 108 k-points, 864-point k-mesh for the density of states): 26 min on 4 vCPUs (Intel Xeon 6975P-C).", "Together these used 9.0 vCPU-hours and 2.5 min of an H100."]}}